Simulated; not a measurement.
{"formula": "PtCOCl2", "space_group": "P4_2/m", "property": "electric field gradients and quadrupole couplings", "method": {"name": "r²SCAN+rVV10", "program": "dft", "known_error": "In our tests on 74 crystals, 83 quadrupole couplings of various elements lay typically 10% from the measured ones, and within 25% four times in five, though small ones can be far off."}, "notes": ["The gradients are for atoms at rest. Vzz is the tensor's principal value of largest size. A coupling is the size of eQVzz/h, for the isotope's tabulated quadrupole moment Q (Stone, IAEA, INDC(NDS)-0833, 2021). A site's number counts its element's sites in the structure's order.", "Spin–orbit coupling is left out, which can move the gradients at and beside Pt. In our tests it moved some heavy elements' by next to nothing, and Bi's in Bi₂Se₃ by over half."], "caution": "Some of these results are doubtful; see the notes after them.", "structure": {"cell": {"a": 10.65, "c": 3.667}, "sites": [["Pt", "4j", 0.1151, 0.3815, 0], ["C", "4j", 0.1234, 0.2112, 0], ["O", "4j", 0.1304, 0.1044, 0], ["Cl", "4j", 0.1063, 0.6037, 0], ["Cl", "4j", 0.3278, 0.3893, 0]], "relaxed_in": "r²SCAN+rVV10", "starting_structure": "a calculated one from the Materials Cloud three-dimensional crystals database, as copied in the data set Massive Atomic Diversity"}, "values": {"sites": {"Pt": {"Vzz_1e21_V_per_m2": null}, "C": {"Vzz_1e21_V_per_m2": -6.14, "asymmetry": 0.07}, "O": {"Vzz_1e21_V_per_m2": -0.89, "asymmetry": 0.6, "isotope": "17O", "quadrupole_coupling_size_MHz": 0.554, "highest_NQR_line_MHz": 0.157}, "Cl1": {"Vzz_1e21_V_per_m2": -18.3, "asymmetry": 0.56, "Vzz_axis": "along c", "isotope": "35Cl", "quadrupole_coupling_size_MHz": 36.2, "highest_NQR_line_MHz": 19.1}, "Cl2": {"Vzz_1e21_V_per_m2": 33.2, "asymmetry": 0.01, "Vzz_axis": "at right angles to c (towards a neighbouring Pt)", "isotope": "35Cl", "quadrupole_coupling_size_MHz": 65.6, "highest_NQR_line_MHz": 32.8}}}, "ground_state": {"method": "r²SCAN+rVV10", "program": "dft", "energy_above_hull_meV_per_atom": 88, "magnetic_order": "none"}, "notes_on_the_results": {"notes": ["In 10²¹ V/m², Vzz comes out as +6.0 (asymmetry 0.97) at Pt. That isn't given as a value, since it's what is left of large parts that cancel, on which our codes have disagreed.", "By Löwdin's projections, Cl1's p orbital along the axis of Vzz holds 1.97 electrons, and the two across it 1.69 each on average; Cl2's p orbital along the axis of Vzz holds 1.43 electrons, and the two across it 1.96 each on average. These counts move charge from anions to cations, so they compare only between sites with like neighbours, and to about 0.03 electron. They can explain a change of tens of percent in a gradient, but no smaller one.", "Where the asymmetry is near 1, Vzz's sign and axis say little.", "The remaining notes are on the crystal's structure and ground state.", "In our tests on crystals of molecules, so narrow a gap in r²SCAN+rVV10 was typically 25 to 40% narrower than HSE06's."]}, "run_times": {"this_property": ["r²SCAN+rVV10 single point with electric field gradients (20 atoms, 90 k-points): 4 s on 16 vCPUs (AMD EPYC).", "r²SCAN+rVV10 single point (20 atoms, 90 k-points): 7 s on 16 vCPUs (AMD EPYC).", "Together these used 2.9 vCPU-minutes."]}}